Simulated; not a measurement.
{"formula": "YNb2O5N", "space_group": "P1", "property": "electric field gradients and quadrupole couplings", "method": {"name": "r²SCAN", "program": "dft", "known_error": "In our tests on 74 crystals, 83 quadrupole couplings of various elements lay typically 10% from the measured ones, and within 25% four times in five, though small ones can be far off."}, "notes": ["The gradients are for atoms at rest. Vzz is the tensor's principal value of largest size. A coupling is the size of eQVzz/h, for the isotope's tabulated quadrupole moment Q (Stone, IAEA, INDC(NDS)-0833, 2021). A site's number counts its element's sites in the structure's order.", "The remaining notes are on the crystal's structure and ground state.", "The gap in r²SCAN is typically 20 to 30% too narrow, by our tests."], "caution": "Some of these results are doubtful; see the notes after them.", "structure": {"cell": {"a": 5.247, "b": 5.651, "c": 14.889, "alpha": 90.03, "beta": 89.9, "gamma": 89.58}, "sites": [["Y", "1a", 0, 0, 0], ["Y", "1a", -0.0007, 0.5036, 0.4956], ["Y", "1a", 0.4774, 0.9722, 0.4978], ["Y", "1a", 0.4821, 0.4719, 0.9998], ["Nb", "1a", 0.0491, 0.5434, 0.8291], ["Nb", "1a", 0.0604, 0.0406, 0.659], ["Nb", "1a", 0.4412, 0.4334, 0.3247], ["Nb", "1a", 0.441, 0.9338, 0.1699], ["Nb", "1a", 0.5343, 0.4213, 0.6566], ["Nb", "1a", 0.5589, 0.9217, 0.833], ["Nb", "1a", 0.9214, 0.5497, 0.1638], ["Nb", "1a", 0.9215, 0.05, 0.3307], ["O", "1a", 0.1087, 0.877, 0.2386], ["O", "1a", 0.1105, 0.3779, 0.2537], ["O", "1a", 0.158, 0.3235, 0.9126], ["O", "1a", 0.1982, 0.6798, 0.088], ["O", "1a", 0.2781, 0.7952, 0.9072], ["O", "1a", 0.2007, 0.1793, 0.4034], ["O", "1a", 0.3233, 0.1504, 0.0821], ["O", "1a", 0.3219, 0.6518, 0.4095], ["O", "1a", 0.3756, 0.5962, 0.7597], ["O", "1a", 0.3815, 0.0921, 0.7443], ["O", "1a", 0.659, 0.1435, 0.9148], ["O", "1a", 0.6606, 0.6444, 0.58], ["O", "1a", 0.7572, 0.1674, 0.5937], ["O", "1a", 0.7743, 0.666, 0.9084], ["O", "1a", 0.7096, 0.3067, 0.4061], ["O", "1a", 0.7096, 0.8064, 0.0871], ["O", "1a", 0.8183, 0.8294, 0.4117], ["O", "1a", 0.8212, 0.328, 0.0813], ["O", "1a", 0.864, 0.3727, 0.7457], ["O", "1a", 0.8806, 0.8649, 0.764], ["N", "1a", 0.1589, 0.8125, 0.5852], ["N", "1a", 0.264, 0.2926, 0.5917], ["N", "1a", 0.6078, 0.6205, 0.2368], ["N", "1a", 0.6102, 0.121, 0.255]], "relaxed_in": "r²SCAN", "starting_structure": "a calculated one from the Materials Project"}, "values": {"sites": {"Y1": {"Vzz_1e21_V_per_m2": -4.71, "asymmetry": 0.83}, "Y2": {"Vzz_1e21_V_per_m2": 5.27, "asymmetry": 0.91}, "Y3": {"Vzz_1e21_V_per_m2": -3.0, "asymmetry": 0.86}, "Y4": {"Vzz_1e21_V_per_m2": 4.39, "asymmetry": 0.97}, "Nb1": {"Vzz_1e21_V_per_m2": 7.1, "asymmetry": 0.9, "Vzz_axis": "at 48° to its shortest bond (to O)", "isotope": "93Nb", "quadrupole_coupling_size_MHz": 54.9, "highest_NQR_line_MHz": 8.52}, "Nb2": {"Vzz_1e21_V_per_m2": -6.25, "asymmetry": 0.33, "Vzz_axis": "at 57° to its shortest bond (to N)", "isotope": "93Nb", "quadrupole_coupling_size_MHz": 48.3, "highest_NQR_line_MHz": 7.98}, "Nb3": {"Vzz_1e21_V_per_m2": -9.33, "asymmetry": 0.31, "Vzz_axis": "at 36° to its shortest bond (to O)", "isotope": "93Nb", "quadrupole_coupling_size_MHz": 72.2, "highest_NQR_line_MHz": 11.9}, "Nb4": {"Vzz_1e21_V_per_m2": -9.12, "asymmetry": 0.1, "Vzz_axis": "at 45° to its shortest bond (to N)", "isotope": "93Nb", "quadrupole_coupling_size_MHz": 70.6, "highest_NQR_line_MHz": 11.8}, "Nb5": {"Vzz_1e21_V_per_m2": 10.4, "asymmetry": 0.75, "Vzz_axis": "at 41° to its shortest bond (to O)", "isotope": "93Nb", "quadrupole_coupling_size_MHz": 80.7, "highest_NQR_line_MHz": 12.8}, "Nb6": {"Vzz_1e21_V_per_m2": 9.18, "asymmetry": 0.59, "Vzz_axis": "at 32° to its shortest bond (to O)", "isotope": "93Nb", "quadrupole_coupling_size_MHz": 71.0, "highest_NQR_line_MHz": 11.5}, "Nb7": {"Vzz_1e21_V_per_m2": 10.7, "asymmetry": 0.63, "Vzz_axis": "at 36° to its shortest bond (to O)", "isotope": "93Nb", "quadrupole_coupling_size_MHz": 82.4, "highest_NQR_line_MHz": 13.3}, "Nb8": {"Vzz_1e21_V_per_m2": 10.4, "asymmetry": 0.73, "Vzz_axis": "at 36° to its shortest bond (to O)", "isotope": "93Nb", "quadrupole_coupling_size_MHz": 80.1, "highest_NQR_line_MHz": 12.8}, "O1": {"Vzz_1e21_V_per_m2": -2.41, "asymmetry": 0.67, "isotope": "17O", "quadrupole_coupling_size_MHz": 1.49, "highest_NQR_line_MHz": 0.416}, "O2": {"Vzz_1e21_V_per_m2": -2.26, "asymmetry": 0.73, "isotope": "17O", "quadrupole_coupling_size_MHz": 1.4, "highest_NQR_line_MHz": 0.386}, "O3": {"Vzz_1e21_V_per_m2": 0.87, "asymmetry": 0.5, "isotope": "17O", "quadrupole_coupling_size_MHz": 0.54, "highest_NQR_line_MHz": 0.155}, "O4": {"Vzz_1e21_V_per_m2": 2.08, "asymmetry": 0.6, "isotope": "17O", "quadrupole_coupling_size_MHz": 1.29, "highest_NQR_line_MHz": 0.364}, "O5": {"Vzz_1e21_V_per_m2": 1.89, "asymmetry": 0.48, "isotope": "17O", "quadrupole_coupling_size_MHz": 1.17, "highest_NQR_line_MHz": 0.337}, "O6": {"Vzz_1e21_V_per_m2": 2.09, "asymmetry": 0.61, "isotope": "17O", "quadrupole_coupling_size_MHz": 1.29, "highest_NQR_line_MHz": 0.365}, "O7": {"Vzz_1e21_V_per_m2": -1.22, "asymmetry": 0.92, "isotope": "17O", "quadrupole_coupling_size_MHz": 0.754, "highest_NQR_line_MHz": 0.202}, "O8": {"Vzz_1e21_V_per_m2": 1.28, "asymmetry": 0.75, "isotope": "17O", "quadrupole_coupling_size_MHz": 0.79, "highest_NQR_line_MHz": 0.218}, "O9": {"Vzz_1e21_V_per_m2": -3.09, "asymmetry": 0.8, "isotope": "17O", "quadrupole_coupling_size_MHz": 1.91, "highest_NQR_line_MHz": 0.522}, "O10": {"Vzz_1e21_V_per_m2": -2.24, "asymmetry": 0.32, "isotope": "17O", "quadrupole_coupling_size_MHz": 1.39, "highest_NQR_line_MHz": 0.408}, "O11": {"Vzz_1e21_V_per_m2": 1.07, "asymmetry": 0.34, "isotope": "17O", "quadrupole_coupling_size_MHz": 0.662, "highest_NQR_line_MHz": 0.194}, "O12": {"Vzz_1e21_V_per_m2": -1.44, "asymmetry": 0.98, "isotope": "17O", "quadrupole_coupling_size_MHz": 0.891, "highest_NQR_line_MHz": 0.236}, "O13": {"Vzz_1e21_V_per_m2": 1.79, "asymmetry": 0.94, "isotope": "17O", "quadrupole_coupling_size_MHz": 1.11, "highest_NQR_line_MHz": 0.296}, "O14": {"Vzz_1e21_V_per_m2": 1.68, "asymmetry": 0.69, "isotope": "17O", "quadrupole_coupling_size_MHz": 1.04, "highest_NQR_line_MHz": 0.289}, "O15": {"Vzz_1e21_V_per_m2": -1.29, "asymmetry": 0.98, "isotope": "17O", "quadrupole_coupling_size_MHz": 0.797, "highest_NQR_line_MHz": 0.212}, "O16": {"Vzz_1e21_V_per_m2": -1.24, "asymmetry": 0.91, "isotope": "17O", "quadrupole_coupling_size_MHz": 0.765, "highest_NQR_line_MHz": 0.205}, "O17": {"Vzz_1e21_V_per_m2": 1.26, "asymmetry": 0.78, "isotope": "17O", "quadrupole_coupling_size_MHz": 0.782, "highest_NQR_line_MHz": 0.215}, "O18": {"Vzz_1e21_V_per_m2": 1.34, "asymmetry": 0.92, "isotope": "17O", "quadrupole_coupling_size_MHz": 0.832, "highest_NQR_line_MHz": 0.223}, "O19": {"Vzz_1e21_V_per_m2": 1.89, "asymmetry": 0.78, "isotope": "17O", "quadrupole_coupling_size_MHz": 1.17, "highest_NQR_line_MHz": 0.321}, "O20": {"Vzz_1e21_V_per_m2": -3.15, "asymmetry": 0.82, "isotope": "17O", "quadrupole_coupling_size_MHz": 1.95, "highest_NQR_line_MHz": 0.531}, "N1": {"Vzz_1e21_V_per_m2": -3.57, "asymmetry": 0.27, "isotope": "14N", "quadrupole_coupling_size_MHz": 1.76, "highest_NQR_line_MHz": 1.44}, "N2": {"Vzz_1e21_V_per_m2": 2.05, "asymmetry": 0.87, "isotope": "14N", "quadrupole_coupling_size_MHz": 1.01, "highest_NQR_line_MHz": 0.981}, "N3": {"Vzz_1e21_V_per_m2": 1.73, "asymmetry": 0.27, "isotope": "14N", "quadrupole_coupling_size_MHz": 0.857, "highest_NQR_line_MHz": 0.7}, "N4": {"Vzz_1e21_V_per_m2": 1.64, "asymmetry": 0.42, "isotope": "14N", "quadrupole_coupling_size_MHz": 0.81, "highest_NQR_line_MHz": 0.693}}}, "ground_state": {"method": "r²SCAN", "program": "dft", "energy_above_hull_meV_per_atom": 59, "magnetic_order": "none"}, "notes_on_the_results": {"notes": ["By Löwdin's projections, Nb5's d orbitals hold 3.14 electrons, and dxy + dx²−y² − (dxz + dyz)/2 − dz² is +0.14, with z along the axis of Vzz; Nb7's d orbitals hold 3.09 electrons, and dxy + dx²−y² − (dxz + dyz)/2 − dz² is +0.07, with z along the axis of Vzz; Nb8's d orbitals hold 3.09 electrons, and dxy + dx²−y² − (dxz + dyz)/2 − dz² is +0.05, with z along the axis of Vzz. These counts move charge from anions to cations, so they compare only between sites with like neighbours, and to about 0.03 electron. A positive imbalance makes Vzz more positive, but uneven p orbitals, which aren't counted, often outweigh it.", "Where the asymmetry is near 1, Vzz's sign and axis say little."]}, "run_times": {"this_property": ["r²SCAN single point with electric field gradients (36 atoms, 100 k-points): 37 s on 16 vCPUs (AMD EPYC).", "r²SCAN single point (36 atoms, 100 k-points): 58 s on 16 vCPUs (AMD EPYC).", "Together these used 25 vCPU-minutes."]}}